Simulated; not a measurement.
{"formula": "Sr2Pt3Ga4Ge", "space_group": "P-4m2", "property": "plasma frequency and Fermi velocity", "method": {"name": "r²SCAN", "program": "The DFT code and BoltzTraP2 26.3.1", "known_error": "In our tests on 28 metals, its plasma frequencies missed the measured ones by 13% in the median and were mostly too high, most of all in the magnets Fe and FeSn, at 1.7 and 2.6 times the measured."}, "notes": ["BoltzTraP2 interpolated the bands from 252 irreducible k-points. The sums over the Fermi surface are at 300 K, without spin–orbit coupling. The plasma frequency is Drude's, unscreened. All electrons are taken to have one mean free path λ, which isn't calculated. Correlations that make electrons heavier are left out."], "structure": {"cell": {"a": 4.384, "c": 10.447}, "sites": [["Sr", "2g", 0, 0.5, 0.2494], ["Pt", "1a", 0, 0, 0], ["Pt", "2g", 0, 0.5, 0.6244], ["Ga", "1c", 0.5, 0.5, 0.5], ["Ga", "1d", 0, 0, 0.5], ["Ga", "2g", 0, 0.5, 0.865], ["Ge", "1b", 0.5, 0.5, 0]], "relaxed_in": "r²SCAN", "starting_structure": "a calculated one from the Alexandria database"}, "values": {"plasma_frequency_eV": 4.64, "rms_fermi_velocity_1e5_m_per_s": 5.95, "resistivity_times_mean_free_path_1e-16_ohm_m2": 14.3, "lowest_plasma_frequency_eV": 2.18, "highest_plasma_frequency_eV": 5.47, "resistivity_times_mean_free_path_along_best_axis_1e-16_ohm_m2": 10.3, "resistivity_times_mean_free_path_along_worst_axis_1e-16_ohm_m2": 59.9}, "ground_state": {"method": "r²SCAN", "program": "dft", "energy_above_hull_meV_per_atom": 38, "magnetic_order": "none"}, "notes_on_the_results": {"notes": ["The plasma frequency is 5.47 eV in the ab plane and 2.18 along c, with a root mean square of 4.64. On their own k-mesh, these sums have 0.47 states per eV and atom at the Fermi level.", "The resistivity times λ is 10.3 × 10⁻¹⁶ Ω m² in the ab plane and 59.9 along c, with a harmonic mean of 14.3."]}, "run_times": {"this_property": ["r²SCAN single point with band energies (10 atoms, 256 k-points, bands at 50 k-points): 33 s on 4 vCPUs (AMD EPYC).", "r²SCAN single point with band energies, 4 runs (10 atoms, 256 k-points): from 15 s (bands at 115 k-points) to 41 s (bands at 320 k-points) on 16 vCPUs (AMD EPYC), summing to 1.8 min.", "BoltzTraP2, band interpolation and Boltzmann transport, 3 runs (10 atoms, 7 bands): from 4 s (50 irreducible k-points) to 5 s (252 irreducible k-points) on 4 vCPUs (AMD EPYC), summing to 13 s.", "Together these used 32 vCPU-minutes."]}}